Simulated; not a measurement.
{"formula": "K2Pb2Ge2O7", "space_group": "P-3", "property": "dielectric response", "method": {"name": "r²SCAN perturbation theory, at 0 K", "program": "dft", "known_error": "In our tests of r²SCAN on salts of Pb or Bi, without spin–orbit coupling, the static permittivity was typically 17% from the measured one and up to 68% (12 crystals), and no electronic permittivity under 10 was compared with a measurement."}, "notes": ["The indices and the reflectance, at normal incidence, hold well below the gap and above the vibrations, and the polarisability is by Clausius and Mossotti's relation. A single permittivity is a mean over directions, and the single index and the reflectance follow from the mean electronic permittivity. The principal indices are listed lowest first, and the birefringence is their spread.", "Tensors have x along a and y in the plane of a and b, and a Born tensor is that of the atom at its site's listed position, with a row for each direction of the field. An element's sites are numbered in the structure's order.", "The listed frequencies are harmonic, at Γ and transverse, with each degenerate set given once. Stability away from Γ wasn't calculated.", "The remaining notes are on the crystal's structure and ground state.", "The gap in r²SCAN is typically 20 to 30% too narrow, by our tests."], "values": {"static_permittivity": 10.9, "electronic_permittivity": 3.48, "ionic_permittivity": 7.37, "refractive_index": 1.86, "principal_refractive_indices": [1.745, 1.921, 1.921], "birefringence": 0.176, "reflectance_below_the_gap": 0.091, "electronic_polarisability_Å3_per_formula_unit": 24.8, "static_permittivity_tensor": [[13.2, 0, 0], [0, 13.2, 0], [0, 0, 6.19]], "electronic_permittivity_tensor": [[3.69, 0, 0], [0, 3.69, 0], [0, 0, 3.05]], "born_charges_e": [{"site": "K", "mean": 1.26, "tensor": [[1.14, -0.02, 0], [0.02, 1.14, 0], [0, 0, 1.5]]}, {"site": "Pb", "mean": 2.34, "tensor": [[2.62, -0.13, 0], [0.13, 2.62, 0], [0, 0, 1.79]]}, {"site": "Ge", "mean": 3.38, "tensor": [[3.84, 0.31, 0], [-0.31, 3.84, 0], [0, 0, 2.46]]}, {"site": "O1", "mean": -1.96, "tensor": [[-1.63, -0.01, 0], [0.01, -1.63, 0], [0, 0, -2.63]]}, {"site": "O2", "mean": -2.0, "tensor": [[-1.26, -0.08, -0.08], [0.02, -3.26, -0.52], [-0.1, -0.18, -1.48]]}], "infrared_active_frequencies_cm-1": [50, 104, 106, 144, 152, 192, 299, 388, 432, 721, 753, 885], "permittivity_that_each_adds": [3.01, 1.19, 0.27, 0.05, 0.31, 0.38, 0.9, 0.32, 0.38, 0.53, 0.01, 0.03], "other_optical_frequencies_cm-1": [45, 88, 92, 130, 139, 170, 281, 287, 377, 514, 723, 786], "highest_polar_longitudinal_frequency_cm-1": 902}, "structure": {"cell": {"a": 5.786, "c": 7.911}, "sites": [["K", "2d", "1/3", "2/3", 0.4241], ["Pb", "2d", "1/3", "2/3", 0.8816], ["Ge", "2c", 0, 0, 0.2255], ["O", "1a", 0, 0, 0], ["O", "6g", 0.1156, 0.3274, 0.708]], "relaxed_in": "r²SCAN", "starting_structure": "a calculated one from the Materials Project"}, "ground_state": {"method": "r²SCAN", "program": "dft", "energy_above_hull_meV_per_atom": 0, "magnetic_order": "none"}, "notes_on_the_results": {"notes": ["Of the 7.37 that the ions add to the mean permittivity, 3.01 comes from the vibration at 50 cm⁻¹ (kinetic energy 61% O, 23% Pb and 12% Ge), 1.19 from that at 104 cm⁻¹ (83% K and 10% O) and 0.90 from that at 299 cm⁻¹ (75% O and 24% Ge). The polar vibrations' mean frequency, weighted by what each adds and taken over inverse squares, is 73 cm⁻¹.", "The lowest optical vibration's kinetic energy is 79% Pb and 10% O, and the highest one's 97% O.", "The structure's symmetry forbids piezoelectricity."]}, "run_times": {"this_property": ["r²SCAN DFPT Γ-point phonons, permittivity and Born charges with their ground state (13 atoms, 48 k-points, further k-points of its own for the field's response): 20 s on 16 vCPUs (AMD EPYC)."]}}